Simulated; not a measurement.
{"formula": "V2O3(OH)2", "space_group": "C2/m", "property": "lattice thermal conductivity", "of": {"temperature_K": 600}, "method": {"name": "the phonons' Boltzmann equation by relaxation times, with three-phonon and isotope scattering but none by spins, and wave-like tunnelling between branches, on forces from r²SCAN+U+rVV10", "program": "The DFT code and phono3py 4.13, with our own scripts for the force constants", "known_error": "In our tests near 300 K, some in PBEsol, crystals that were too anharmonic for this method or had imaginary modes came out at 0.3 to 4 times the measured value."}, "notes": ["The crystal is taken as perfectly ordered, and any mixing of its elements on one kind of site, as in a solid solution, would usually lower the conductivity, and greatly if their masses differ widely.", "The forces are those of the ferromagnetic state that was calculated, at 0 K. Heat that the spins carry is left out, and so is their scattering of phonons. That scattering would lower the lattice's part, above all where the spins are disordered. In our test at 300 K, MnF₂, MnO and MnTe, and NiO and Fe₂O₃ with a U, came out at 0.7 to 1.4 times their measured conductivities, but Cr₂O₃ at 3.4 times.", "Hydrogen's zero-point motion is large, and its effect on the force constants is left out. An element's sites are numbered in the order in which the structure lists them.", "Wavevectors q are in the reciprocal axes of the conventional cell.", "The remaining notes are on the crystal's structure and ground state.", "r²SCAN+U+rVV10 can choose the wrong magnetic order, or give one to a crystal that really has none.", "A U can give moments to a compound with one d electron that really has none, as it does the metal SrVO₃, and VO₂, whose ions really pair."], "caution": "Some of these results are doubtful; see the notes after them.", "values": {"conductivity_W_per_m_K": null}, "structure": {"cell": {"a": 11.591, "b": 2.995, "c": 4.919, "beta": 92.39}, "sites": [["V", "4i", 0.1441, 0, 0.8905], ["O", "2a", 0, 0, 0], ["O", "4i", 0.3116, 0, 0.8629], ["O", "4i", 0.3698, 0, 0.3604], ["H", "4i", 0.3558, 0, 0.5601]], "relaxed_in": "r²SCAN+U+rVV10 (U = 1 eV on V)", "starting_structure": "a calculated one from the Materials Project"}, "ground_state": {"method": "r²SCAN+U+rVV10", "program": "dft", "energy_above_hull_meV_per_atom": 46, "magnetic_order": "ferromagnetic", "kind_of_order_is_decided_in_this_method": false}, "notes_on_the_results": {"notes": ["The conductivity isn't settled, since the fitted force constants give imaginary phonons, among them a long sound wave of 16i cm⁻¹ at q = (0, 1/15, 0) (in the Brillouin zone of C2/m), moving the atoms mostly along c, with 55% of its kinetic energy on V and 44% on O (18% on O3 and 17% on O2), so the crystal may be unstable at 0 K in this method, though the error from the fit or the k-points can be as large in a soft mode.", "With the imaginary modes simply left out, phono3py gives 6.2 W/(m K) at 600 K, as a mean over directions, with principal values from 2.3 to 10. That is by relaxation times and tunnelling, and without four-phonon scattering. It may be far off, and counts as no value. In our test in DFT, five real crystals with modes of up to 110i cm⁻¹ came out at 0.3 to 1.9 times their measured conductivities.", "A separate calculation of its harmonic spectrum, by frozen waves, found no imaginary mode at its own wavevectors.", "The remaining notes are on the crystal's structure and ground state.", "The magnetic order is undecided, since the lowest states are too close to rank with confidence.", "The gap depends on the order: in r²SCAN+U+rVV10 and on the same k-points, another state, with opposed spins and no net moment, has a gap that is 0.11 eV wider."]}, "run_times": {"this_property": ["Drawing of randomly displaced supercells: 3 s on 4 vCPUs (AMD EPYC).", "r²SCAN+U+rVV10 single point, 162 runs (spin-polarised): from 8 s (27 atoms, 24 k-points) to 40 s (45 atoms, 36 k-points) on 16 vCPUs (AMD EPYC), summing to 52 min.", "PBEsol+U single point, 5 runs (9 atoms, spin-polarised): from 5 s (60 k-points, light settings) to 16 s (480 k-points) on 4 vCPUs (AMD EPYC), summing to 43 s.", "PBEsol+U search for the lowest filling of the orbitals, 2 runs (9 atoms, 36 k-points, spin-polarised, light settings): 4 to 10 s each on 4 vCPUs (AMD EPYC).", "PBEsol+U relaxation, 2 runs (9 atoms, spin-polarised): 12 s (480 k-points, 2 steps) and 15 s (240 k-points, 9 steps) on 16 vCPUs (AMD EPYC).", "PBEsol+U single point with band energies (9 atoms, 480 k-points, bands at 355 k-points, spin-polarised): 10 s on 16 vCPUs (AMD EPYC).", "PBEsol+U single point with band energies (9 atoms, 480 k-points, bands at 47 k-points, spin-polarised): 20 s on 4 vCPUs (AMD EPYC).", "PBEsol+U DFPT permittivity and Born charges with their ground state (9 atoms, 288 k-points, further k-points of its own for the field's response, spin-polarised): 27 s on 16 vCPUs (AMD EPYC).", "phono3py, harmonic phonons, after a fit of force constants to given forces (9 atoms, 1,350 q-points): 94 s on 16 vCPUs (AMD EPYC).", "phono3py, phonon Boltzmann transport by relaxation times with three-phonon scattering, after a fit of force constants to given forces (9 atoms, 1,350 q-points): 8.2 min on 16 vCPUs (AMD EPYC).", "Together these used 17 vCPU-hours."]}}